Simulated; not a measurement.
{"formula": "La2NiPdGe4", "space_group": "Amm2", "property": "optical response and colour of a metal", "method": {"name": "r²SCAN", "program": "dft", "known_error": "In our tests on 21 metals, its reflectance near 633 nm missed the measured one by 4 percentage points in the median, but by 19 to 28 in copper, TiN and AuAl₂, and in an earlier test by 38 in VN."}, "notes": ["The spectrum is that of independent particles, without local fields or spin–orbit coupling. The free electrons' damping isn't calculated, but taken as 0.1 eV. The transitions between bands are smeared by 0.1 eV, and their lifetimes, which would smooth peaks and dips, are left out.", "A reflectance is a flat surface's at normal incidence, and the colour is that of its mirror reflection in daylight. They and ε are means over polarisations. The film is free-standing and has that mean ε, and the sunlight is AM1.5G. The sphere is far smaller than the wavelength, and a value for a range is a mean over photon energy.", "r²SCAN misplaces the f levels of La, so the transitions from or to them are unreliable.", "The lowest plasmon is taken as the first energy at which ε₁ rises through zero with an ε₂ under 2, or under 5 if that zero is sharp. The strongest peak of energy loss can lie far higher. Over 8 eV ε₁ often grazes zero, so the plasmon can be many eV wide, and another zero could have counted. Its energy hasn't been tested against measurement."], "values": {"unscreened_plasma_energy_of_free_electrons_eV": 4.17, "least_unscreened_plasma_energy_over_polarisations_eV": 2.88, "polarisation_of_plasmon_and_onset": "along a", "lowest_plasmon_eV": 14.39, "interband_onset_eV": null, "reflectance_percent": {"450 nm": 45, "550 nm": 48, "633 nm": 47, "650 nm": 48}, "permittivity_at_633_nm": {"ε1": 2.4, "ε2": 15}, "interband_ε2": {"0.5 eV": 44, "0.75 eV": 32, "1 eV": 22, "1.25 eV": 19, "1.5 eV": 19, "2 eV": 15, "3 eV": 13, "5 eV": 9.1}, "colour_CIELAB": {"L*": 74, "a*": -1, "b*": 2, "C*": 3}, "sunlight_absorbed_by_an_opaque_piece_percent": 45, "daylight_through_a_10_nm_film_percent": 29, "width_of_hyperbolic_range_eV": 0.0, "absorption_of_a_small_sphere_in_water_um2_per_um3": {"400 to 700 nm": 16, "700 to 1350 nm": 7.0}, "mean_interband_ε2_from_800_to_2500_nm": 26}, "structure": {"cell": {"a": 4.316, "b": 4.369, "c": 17.174}, "sites": [["La", "2a", 0, 0, 0], ["La", "2b", 0.5, 0, 0.2159], ["Ni", "2a", 0, 0, 0.7893], ["Pd", "2b", 0.5, 0, 0.4276], ["Ge", "2a", 0, 0, 0.3525], ["Ge", "2a", 0, 0, 0.6521], ["Ge", "2b", 0.5, 0, 0.5715], ["Ge", "2b", 0.5, 0, 0.8523]], "relaxed_in": "r²SCAN", "starting_structure": "a calculated one from the Open Quantum Materials Database"}, "ground_state": {"method": "r²SCAN", "program": "dft", "energy_above_hull_meV_per_atom": 2, "magnetic_order": "none"}, "notes_on_the_results": {"notes": ["The free electrons' plasma energy is 4.17 eV (4.7 along a, 4.7 along b and 2.9 along c). The plasmon is given for light polarised along a, where the crystal conducts best. That polarisation's ε₁ first rises through zero at 2.11 eV, but with an ε₂ of 16 that is too damped to count as a plasmon. The lowest zero that is sharp, or has little loss, is the plasmon at 14.39 eV.", "For light polarised along a, the ε₂ of the transitions between bands is already over 1 at 0.3 eV, the lowest energy that is looked at, so no onset is given. A clear window, in which it stays under 1 just above the plasmon, is looked for only where the plasmon lies under 5 eV.", "At 633 nm, by axis, ε is −0.78 + 16i along a, 1.6 + 11i along b and 6.4 + 19i along c. Depending on the polarisation, it reflects 51% along a, 42% along b and 49% along c, a contrast of 9 points.", "The absorption of a small sphere of it in water has no strong, clear peak between 0.5 and 5 eV, but rises to 54 μm² per μm³ by 5 eV. The sphere's plasmon needs ε₁ near −3.5 and a small ε₂.", "From 3.55 eV to 5.13 eV, ε₁ is negative for one polarisation and positive for another, and that is the widest of several such stretches. But to count as hyperbolic it has to be larger in size than ε₂ in both, and no such range is 0.05 eV wide. Within that stretch it comes nearest at 4.70 eV, where ε is −1.2 + 8.7i along a, 1.3 + 9.0i along b and −0.93 + 10i along c."]}, "run_times": {"this_property": ["r²SCAN single point with independent-particle optics (8 atoms, 384 k-points, 81 empty bands): 42 min on 4 vCPUs (Intel Xeon)."]}}